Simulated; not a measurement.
{"formula": "PbTe", "space_group": "Fm-3m", "property": "vacancy", "of": {"defect": "Pb vacancy", "charge": 0}, "method": {"name": "r²SCAN+rVV10 supercell, relaxed in a fixed cell", "program": "dft", "known_error": "In 25 pure metals the vacancy's energy was 0.3 eV from the measured one on average and up to 1.1 eV off, and five vacancies other than O's in compounds with a gap were 0.2 to 1.1 eV too low; no alloy or metallic compound was checked, and of magnetic compounds only two oxides, whose O vacancies were 0.3 and 0.9 eV too high."}, "notes": ["It is in a supercell of 64 atoms that repeats every 13.0 Å.", "In the compound the chemical potential of Pb is at most its element's, and wherever it is lower, the vacancy costs less by as much.", "A hybrid might put the form with bonded anions lowest, since a functional without exact exchange favours holes that are spread out. HSE with 34.5% exact exchange and spin–orbit coupling puts the Te–Te pair of CdTe's Cd vacancy 0.52 eV under the tetrahedral form (Kavanagh et al., arXiv:2103.00984).", "This functional tends to spread holes that may really be localised, with a distortion and a deep level, and no starting structure was made to localise a single one.", "Only the neutral defect was calculated, though in a crystal with a gap a charged one may cost less.", "The values leave out spin–orbit coupling.", "The remaining notes are on the crystal's structure and ground state.", "The ground state's two gaps alone don't show whether spin–orbit coupling has inverted the bands.", "Without spin–orbit coupling, the gap in r²SCAN+rVV10 of a compound of Pb, Bi or Po can be far wider than the real one, as it is in PbTe and Bi₂Te₃.", "With spin–orbit coupling a gap in r²SCAN+rVV10 is usually too narrow, unless the bands are inverted, so it needn't be nearer the real one than the gap without."], "caution": "Some of these results are doubtful; see the notes after them.", "structure": {"cell": {"a": 6.49}, "sites": [["Pb", "4a", 0, 0, 0], ["Te", "4b", 0.5, 0.5, 0.5]], "relaxed_in": "r²SCAN+rVV10", "starting_structure": "a calculated one from the Materials Project"}, "values": {"formation_energy_with_its_atom_put_in_its_element_eV": 2.11, "the_same_with_no_atom_moved_eV": 2.29, "element_as": "fcc Pb (space group Fm-3m)", "change_of_net_moment_muB": 0.0}, "ground_state": {"method": "r²SCAN+rVV10", "program": "dft", "energy_above_hull_meV_per_atom": 0, "magnetic_order": "none"}, "notes_on_the_results": {"notes": ["Relaxing moves the nearest atoms: 6 Te by 0.01 Å outwards.", "The crystal's gap in r²SCAN+rVV10 is 1.02 eV, and the vacancy leaves 2.0 holes in the valence band or near it. Electrons or holes crowd the band of so small a cell, and an estimate of that, 0.37 eV, has been taken off the energy. Even so, the vacancy's energy can lie 0.5 eV from a lone one's.", "A learned potential (PET-OMat) gave DFT its first guess, and found no other low minimum by pushing the atoms around this vacancy. A further starting structure for DFT had a new bond between two of the vacancy's anions. That gave no clearly lower form. Also relaxed: the same site from a starting structure with bonded anions, 0.41 eV higher (its largest move is Te's 0.94 Å and its shortest new contact is Te–Te at 2.81 Å).", "The remaining notes are on the crystal's structure and ground state.", "The crystal's relaxation began in space group Pnma with 8 atoms in the primitive cell, and ended within 0.03 Å of the higher symmetry of space group Fm-3m."]}, "run_times": {"this_property": ["The learned potential PET-OMat, relaxations of a supercell with a vacancy (63 atoms, 1 defect position): 29 s on 16 vCPUs (AMD EPYC).", "r²SCAN+rVV10 relaxation in a fixed cell, 3 runs (4 k-points): from 28 s (64 atoms, 4 steps) to 1.7 min (63 atoms, 8 steps) on 16 vCPUs (AMD EPYC), summing to 2.9 min.", "r²SCAN+rVV10 single point, 5 runs (63 atoms): from 29 s to 58 s (both of those: 4 k-points, spin-polarised) on 16 vCPUs (AMD EPYC), summing to 3.8 min.", "r²SCAN+rVV10 single point, 3 runs: from 4 s (2 atoms, 128 k-points) to 73 s (63 atoms, 4 k-points) on 4 vCPUs (AMD EPYC), summing to 82 s.", "Together these used 2.0 vCPU-hours.", "Its runs, timed or not, include those on the perfect crystal, but not any shared ones behind its element's energy."]}}